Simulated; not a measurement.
{"formula": "ZnAs2", "space_group": "P4_32_12", "property": "point defect", "of": {"defect": "S on As's site", "site": ["As", "8b", 0.004, 0.9796, 0.8736]}, "method": {"name": "r²SCAN supercell at one k-point, searched from several starting structures in PBEsol, corrected for its size, and set against HSE06's band edges", "program": "VASP 6.6.1, with our DFT code for the band edges and the permittivity, and pydefect 0.10.1 for the correction"}, "notes": ["Charges from +1 to −1 were calculated, in a supercell of 96 atoms whose images lie 10.8 Å apart. There, at one mean-value k-point, away from Γ, VASP relaxed twelve defect structures with PBEsol, and then, with r²SCAN, the best at each charge that the defect held. A relaxation stops, often at its first step in the second functional, once it is predicted to gain under 4 meV more in the first or 8 meV in the second, and that gain is counted. One that runs out of steps may have up to 50 meV left. The size correction (after Kumagai and Oba) uses a static permittivity of 11.2 to 12.0 by axis. Of two sites it is on the one that is lowest at a charge of +1, by 0.16 eV in PBEsol. Its other charges were started only there, and on another site its levels may differ.", "Only the nearest neighbours are listed, so longer bonds may be left out.", "The remaining notes are on the crystal's structure and ground state.", "The gap in r²SCAN is typically 20 to 30% too narrow, by our tests."], "caution": "Some of these results are doubtful; see the notes after them.", "structure": {"cell": {"a": 5.378, "c": 19.338}, "sites": [["Zn", "8b", 0.14, 0.3498, 0.1983], ["As", "8b", 0.004, 0.9796, 0.8736], ["As", "8b", 0.1728, 0.6886, 0.4455]], "relaxed_in": "r²SCAN", "starting_structure": "a guess, made by putting other elements into another crystal's structure, and relaxing or resizing it with learned potentials"}, "values": {"host_band_gap_eV": 1.73, "stable_charges": [1, 0, -1], "transition_levels": [{"charges": "+1/0", "above_valence_band_eV": 1.08, "below_conduction_band_eV": 0.65}, {"charges": "0/-1", "above_valence_band_eV": 1.36, "below_conduction_band_eV": 0.37}], "formation_energy_with_fermi_level_at_valence_band_top_eV": {"+1": 0.75, "0": 1.83, "-1": 3.19}, "formation_energy_with_fermi_level_in_mid_gap_eV": 1.61, "growth_for_these_energies": {"favours_the_defect": "most", "chemical_potentials_from_elements_at_0_K_eV": {"S": -1.3, "As": 0.0}, "in_equilibrium_with": ["elemental As", "solid ZnS from the Materials Project"]}, "unpaired_electrons": {"+1": 0, "0": 1, "-1": 0}, "capture_of_a_carrier": {"charge_before": 0, "captures": "hole", "zero_phonon_line_eV": 1.09, "relaxation_energy_eV": 0.49, "mean_phonon_energy_meV": 16, "huang_rhys_factor": 30.1, "classical_barrier_to_nonradiative_capture_eV": 0.18, "emission_peak_if_radiative_eV": 0.59, "emission_width_at_300_K_eV": 0.38}}, "ground_state": {"method": "r²SCAN", "program": "our DFT code", "energy_above_hull_meV_per_atom": 0, "magnetic_order": "none"}, "notes_on_the_results": {"notes": ["Aligned by the mean electrostatic potential, HSE06's valence-band top lies 0.19 eV below r²SCAN's, and its conduction-band bottom 0.21 eV above r²SCAN's, whose gap is 1.33 eV with the supercell's settings. Unless it is said below, a deep level stays put while those edges move, so its depth changes by that edge's shift.", "At a charge of +1, it has 2 As at 2.32 to 2.42 Å and 2 Zn at 2.48 to 2.53 Å, where As had 2 As at 2.40 to 2.45 Å and 2 Zn at 2.47 Å. At a charge of 0, with one unpaired electron and 52% of the atoms' spin on one As, it has 1 As at 2.31 Å and 2 Zn at 2.40 to 2.43 Å, where As had 2 As at 2.40 to 2.45 Å and 2 Zn at 2.47 Å (of which 1 As is now 2.85 Å away), and lies 0.3 Å off the site. At a charge of −1, it has 1 As at 2.28 Å and 2 Zn at 2.36 to 2.39 Å, where As had 2 As at 2.40 to 2.45 Å and 2 Zn at 2.47 Å (of which 1 As is now 3.00 Å away), and lies 0.5 Å off the site.", "At a charge of 0 the defect can capture a hole from the valence-band top, which frees 1.09 eV. The atoms then move, by 3.9 amu^½ Å in mass-weighted distance, and give 0.49 eV to phonons, so the emission peaks at 0.59 eV. By the forces that set off that motion, the phonons' mean energy is 16 meV, and so the Huang–Rhys factor is 30. That makes the band 0.21 eV wide at half its height in the cold, and 0.38 eV at 300 K. The two states' parabolas cross 0.18 eV up, which is the classical barrier to capture without light. Any error in HSE06's gap passes into these energies. Stiff modes rule the phonons' mean energy, so the Huang–Rhys factor is a lower bound. In our tests in GaN, this method's emission peaks were 0.15 to 0.9 eV too low.", "Another form of this crystal is 4 meV per atom lower, so this one may be unstable to a distortion that this supercell can't hold."], "on_the_method": {"known_error": "Twenty donors' levels were 0.15 eV from measured ones on average, but the seven deeper than 0.1 eV were 0.4 off and the worst 1.4; formation energies were 0.5 eV off for Schottky and Frenkel pairs, nearly all in halides, and a like calculation of neutral oxygen vacancies was 0.8 eV off."}}, "run_times": {"this_property": ["Our DFT code, r²SCAN single point (24 atoms, 18 k-points): 18 s on 4 vCPUs (AMD EPYC).", "Our DFT code, HSE06 single point with band energies (24 atoms, 36 k-points, bands at 2 k-points): 3.9 min on 32 vCPUs (AMD EPYC).", "Our DFT code, r²SCAN single point with band energies (24 atoms, 36 k-points, bands at 4 k-points): 36 s on 4 vCPUs (AMD EPYC).", "Our DFT code, r²SCAN DFPT Γ-point phonons, permittivity and Born charges with their ground state (24 atoms, 50 k-points, 144-point k-mesh for the density and further k-points of its own for the field's response): 5.0 min on 16 vCPUs (AMD EPYC).", "pydefect, finite-size charge corrections, 13 runs: 2 to 3 s each on 4 vCPUs (AMD EPYC), summing to 31 s.", "Its runs, timed or not, include those on the perfect crystal, and any on an element, but not those behind its hull of competing phases."]}}